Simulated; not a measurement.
{"formula": "Mn2BrCl3", "space_group": "C2/m", "property": "effective masses", "method": {"name": "r²SCAN+U+rVV10 without spin–orbit coupling or phonons, as the bare bands' conductivity masses, averaged over each edge's carriers at 300 K", "program": "The DFT code and BoltzTraP2 26.3.1", "known_error": "We have no test on magnets, whose masses depend strongly on the functional and the U."}, "notes": ["The layers lie in the bc plane.", "A carrier's mass is the harmonic mean over directions.", "The distance to the next band is the least at one k-point, among the states within 0.1 eV of the edge.", "The moments are held in their order, which a real crystal may have lost at 300 K. Another order, even of nearly the same energy, can halve or double a heavy mass.", "Values are capped at 50 mₑ. A heavier mass is only rough, and the interpolation's noise can make it far too light.", "These masses can depend strongly on the U, and with the same U two codes differed by a quarter in one of our tests. Real carriers in such a crystal may hop as small polarons, which are left out.", "The remaining notes are on the crystal's structure and ground state.", "In our tests on five chlorides and bromides, the gap in r²SCAN with a U was up to 1.5 eV too narrow.", "r²SCAN+U+rVV10 can choose the wrong magnetic order, or give one to a crystal that really has none."], "values": {"electron_mass_mₑ": 1.9, "electron_masses_by_direction_mₑ": {"along b": 1.2, "along c": 1.4, "normal to the bc plane": "over 50"}, "electron_mass_within_layers_mₑ": 1.3, "electron_density_of_states_mass_mₑ": 6.1, "effective_density_of_conduction_states_at_300_K_per_cm3": 3.7e+20, "distance_to_the_next_conduction_band_of_its_spin_eV": 0.0, "hole_mass_mₑ": 1.7, "hole_masses_by_direction_mₑ": {"along b": 0.56, "along c": "over 50", "normal to the bc plane": "over 50"}, "hole_mass_within_layers_mₑ": 1.1, "hole_density_of_states_mass_mₑ": 3.6, "effective_density_of_valence_states_at_300_K_per_cm3": 1.7e+20, "distance_to_the_next_valence_band_of_its_spin_eV": 0.07}, "structure": {"cell": {"a": 15.952, "b": 3.74, "c": 12.92, "beta": 131.52}, "sites": [["Mn", "4i", 0.2519, 0, 0.1257], ["Mn", "4i", 0.2455, 0, 0.6202], ["Br", "4i", 0.1223, 0, 0.1881], ["Cl", "4i", 0.1329, 0, 0.696], ["Cl", "4i", 0.3669, 0, 0.5535], ["Cl", "4i", 0.3646, 0, 0.0532]], "relaxed_in": "r²SCAN+U+rVV10 (U = 1.7 eV on Mn)", "starting_structure": "a calculated one from the Alexandria database"}, "ground_state": {"method": "r²SCAN+U+rVV10", "program": "dft", "energy_above_hull_meV_per_atom": 4, "magnetic_order": "antiferromagnetic"}, "notes_on_the_results": {"notes": ["Electrons: 1.21 mₑ along b, 1.36 along c and over 180 normal to the bc plane, with a harmonic mean of 1.92. Within the layers the mass runs from 1.21 mₑ along b to 1.36 along c, with a harmonic mean of 1.28. Their density-of-states mass, with all bands and valleys, is 6.06 mₑ. Two bands of one spin meet at the edge, to within 5 meV.", "Holes: 0.56 mₑ along b, 61 along c and 7100 normal to the bc plane, with a harmonic mean of 1.66. Within the layers the mass runs from 0.56 mₑ along b to 61 along c, with a harmonic mean of 1.10. Their density-of-states mass, with all bands and valleys, is 3.59 mₑ. At the edge's own wavevector, the next band of its spin lies 0.13 eV lower. Among the states within 0.1 eV of the edge, that vertical distance falls to about 0.07 eV.", "The magnetic cell is twice as large as the crystal's primitive cell. That folds the bands, so the next band can be the same one, brought from another wavevector."]}, "run_times": {"this_property": ["r²SCAN+U+rVV10 single point with band energies, 9 runs (24 atoms, 72 k-points, spin-polarised): from 12 s (bands at 1 k-point) to 2.7 min (bands at 260 k-points) on 16 vCPUs, summing to 13 min.", "BoltzTraP2, band interpolation and Boltzmann transport (24 atoms, 22 bands, 655 irreducible k-points): 23 s on 4 vCPUs (AMD EPYC).", "Together these used 3.4 vCPU-hours."]}}